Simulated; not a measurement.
{"formula": "Sr3CaZn", "space_group": "C2/m", "property": "magnetic ground state among collinear orders", "method": {"name": "r²SCAN", "program": "dft", "known_error": "On metals with no moment on V to Ni or in an f shell in our tests, it told rightly whether a magnet has a net moment or is an antiferromagnet in 4 of 7, gave moments to 7 of 18 that have no magnetic order, and made weak magnets' moments several times too large. Its competing phases and elements may have used any of our builds. Put on one zero, their energies agreed within 0.13 meV per atom in nine of ten, but about one magnetic run in fifty ended in another state."}, "notes": ["The moments are spins alone, and a site's is that within a sphere whose radius is about 0.4 of its atom's shortest bond.", "A label such as Sr2 counts that element's sites, in the structure's order.", "The polarisation is averaged over about 0.1 eV.", "r²SCAN can give a metal moments that are too large, or that the real one lacks, and can choose the wrong order."], "caution": "Some of these results are doubtful; see the notes after them.", "values": {"magnetic_order": "ferrimagnetic", "kind_of_order_is_decided_in_this_method": false, "net_moment_μB_per_formula_unit": 0.1, "magnetisation_T": 0.005, "site_moments_μB": {"Sr2": [0.06, -0.06], "Ca": [0.05, 0.01]}, "spin_polarisation_at_fermi_level_percent": 9}, "structure": {"cell": {"a": 19.59, "b": 4.334, "c": 13.328, "beta": 126.24}, "sites": [["Sr", "4i", 0.0847, 0, 0.4504], ["Sr", "4i", 0.3248, 0, 0.1973], ["Sr", "4i", 0.346, 0, 0.7594], ["Ca", "4i", 0.0649, 0, 0.9295], ["Zn", "4i", 0.2619, 0, 0.463]], "relaxed_in": "r²SCAN", "starting_structure": "a calculated one from the Alexandria database"}, "ground_state": {"method": "r²SCAN", "program": "dft", "energy_above_hull_meV_per_atom": 48}, "notes_on_the_results": {"notes": ["By their coarse meshes of k-points, the list's energies can be several meV off.", "The magnetic order is undecided, since a rougher run with opposed spins, which are slight within the atomic spheres, ended near or below parallel spins and wasn't followed up. The values are for the lowest of the other states. Spins are opposed in all of the Ca–Sr2 pairs at 4.07 Å and in none at 4.14 Å.", "This is the lowest state, but for one that is told of below, found from seven collinear starts. The list's distances and energies, per magnetic atom, are from rougher runs with fewer k-points, on the structure relaxed from parallel spins. With the two compared states relaxed and with the full k-points, the best other state whose large spins aren't parallel, which has no moments, lies 64 meV per magnetic atom higher. One rougher run, whose opposed spins are slight within the atomic spheres, ended 9.4 meV per magnetic atom below parallel spins, and isn't counted among the other states. So parallel spins may lead by less or not at all. The atoms that count as magnetic here are 1/3 of the Sr and half of the Ca."]}}